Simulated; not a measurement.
{"material": "amorphous Hf₈₄Al₁₆ oxide", "nominal_atomic_percent": {"Al": 5.48, "Hf": 28.77, "O": 65.75}, "how_its_cells_were_made": "The learned potential PET-MAD-S 1.6 cooled 6 melts of about 101 atoms (starting temperature 4200 to 4500 K) at 93 to 99 K/ps, with its pressure corrected to DFT's, to 45% of their starting temperature, and then to 300 K in a few ps. VASP, in r²SCAN+rVV10 without spin, then relaxed each glass's atoms and volume at 0 K. Springs kept the hot anions from pairing. So fast a quench leaves more disorder than a real glass has, and the composition may really crystallise or unmix.", "cells": 6, "density": {"method": "The volume that VASP's r²SCAN+rVV10 gave after the learned potential's quench.", "known_error": "It was 4% from the measured density (root mean square) in 45 oxide glasses and dense films.", "g_per_cm3": 8.78}, "thermal_conductivity": {"method": "Calculated by the harmonic theory of Allen and Feldman, in r²SCAN+rVV10 without spin, by our plane-wave PAW DFT code. That relaxed each cell's atoms again at its volume, to 0.003 eV/Å, and found its force constants by perturbation theory, at 500 eV and Γ. They were interpolated to 4×4×4 wavevectors, with the long-ranged forces of the Born charges. A mode's diffusivity sums its couplings to the others by the heat flux, and we gave that sum's delta function a Gaussian's standard deviation of 1.2 meV, which is four spacings of the lower half of the modes. The modes have Bose–Einstein statistics, and the structure is frozen at every temperature. Anharmonicity, the long free paths of sound waves, any electrons' heat and a film's interfaces are left out.", "known_error": "It usually reads low, and it failed its check on films. For about 55 bulk oxide glasses at room temperature, it gave a median 0.8 of the measured value, and 0.65 to 1.1 for eight in ten. About a quarter of those were measured as diffusivities, which we multiplied by our own heat capacities. For 19 oxide and nitride films the median was 0.8 too, but that range was 0.5 to 1.6, and it predicted the changes between one laboratory's films no better than assuming none. In–Zn and In–Ga–Zn oxides read 0.45 to 0.75, and no oxide of Hf or Zr could be checked. Other temperatures are nearly unchecked, and the cold values can be much lower still, as Si₃N₄'s was at 100 K.", "numerical_tests": "In tests on three to fourteen oxide cells each, other k-points, a higher cutoff or HSE06 moved the value at 300 K by under 2%. Twice the atoms moved Al₂O₃'s by 2%, and SiO₂'s by −1 ± 8%. VASP's force constants, with our own sum, agreed within 3% in two cells.", "at_300_k_w_per_m_k": 0.859, "its_standard_error_over_the_cells": 0.009, "by_cell_at_300_k_w_per_m_k": {"1": 0.863, "2": 0.846, "3": 0.879, "4": 0.86, "5": 0.826, "6": 0.883}, "thermal_diffusivity_at_300_k_mm2_per_s": 0.335, "by_temperature_w_per_m_k": {"100 K": 0.399, "150 K": 0.562, "200 K": 0.692, "250 K": 0.789, "300 K": 0.859, "400 K": 0.949, "500 K": 1.0, "600 K": 1.03}}, "minimum_thermal_conductivity": {"method": "Cahill and Pohl's formula, for comparison, with the speeds of sound from Voigt's averages of VASP's r²SCAN+rVV10 elastic constants. For those a learned potential proposed how the ions follow a strain.", "known_error": "For about 75 oxides and nitrides, the value at 300 K was a median 1.0 times the measured one, and 0.7 to 1.6 for eight in ten. Such cells' Young's moduli average about a fifth under the measured ones, so the speeds are probably a tenth low.", "longitudinal_and_transverse_speeds_km_per_s": [5.19, 2.7], "at_300_k_w_per_m_k": 1.0, "at_high_temperature_w_per_m_k": 1.1}, "thermodynamics": {"method": "Our harmonic sums over the same r²SCAN+rVV10 modes of our DFT code, at constant volume.", "known_error": "They weren't checked against measurements. They leave out anharmonicity, expansion, the glass transition and the configurational entropy.", "heat_capacity_j_per_g_k": {"100 K": 0.117, "150 K": 0.178, "200 K": 0.227, "250 K": 0.264, "300 K": 0.292, "400 K": 0.328, "500 K": 0.349, "600 K": 0.362}, "vibrational_entropy_at_300_k_j_per_k_and_mole_of_atoms": 19.1, "zero_point_energy_mev_per_atom": 71.1}, "vibrations": {"method": "Our sums over the same harmonic r²SCAN+rVV10 modes and Allen–Feldman diffusivities of our DFT code, with the cells pooled. A participation ratio is 1 where all atoms share a mode's energy equally.", "known_error": "They weren't checked against measurements. In four cells of various glasses, VASP's wavenumbers agreed within about 5 cm⁻¹ (root mean square). So small a cell describes the lowest band poorly, and overstates a localised mode's participation ratio.", "columns": ["per cent of the modes", "their mean diffusivity in mm²/s", "per cent of the conductivity at 300 K", "their mean participation ratio at Γ", "per cent of the infrared intensity at Γ, by the Born charges of every cell"], "by_wavenumber_per_cm": {"0 to 50": [1.4, 0.931, 5.3, 0.19, 0.1], "50 to 100": [7.4, 0.476, 14.0, 0.21, 0.6], "100 to 150": [9.8, 0.376, 14.4, 0.24, 1.2], "150 to 200": [8.2, 0.325, 10.2, 0.3, 3.1], "200 to 250": [7.6, 0.25, 7.0, 0.35, 6.4], "250 to 300": [6.8, 0.286, 6.8, 0.34, 10.7], "300 to 350": [6.6, 0.302, 6.6, 0.35, 12.1], "350 to 400": [6.7, 0.305, 6.3, 0.36, 12.7], "400 to 450": [7.1, 0.329, 6.7, 0.35, 12.5], "450 to 500": [7.0, 0.325, 6.1, 0.35, 11.0], "500 to 550": [6.7, 0.302, 4.9, 0.33, 9.1], "550 to 600": [6.0, 0.282, 3.7, 0.3, 6.3], "600 to 650": [4.6, 0.281, 2.6, 0.29, 4.2], "650 to 700": [3.8, 0.305, 2.1, 0.29, 3.0], "700 to 750": [4.0, 0.278, 1.8, 0.26, 2.5], "750 to 800": [3.4, 0.218, 1.1, 0.2, 2.2], "800 to 850": [2.0, 0.127, 0.3, 0.11, 1.4], "850 to 900": [0.7, 0.078, 0.1, 0.05, 0.8], "900 to 950": [0.1, 0.014, 0.0, 0.03, 0.1], "950 to 1000": [0.1, 0.007, 0.0, 0.02, 0.1]}}, "dielectric_response": {"method": "Perturbation theory in r²SCAN+rVV10 by our DFT code, on a shifted 2×2×2 mesh, with the ions' part from the harmonic modes at Γ. One soft mode can dominate that part in a cell, so these are medians over every cell.", "known_error": "These weren't themselves checked against measurements. In 356 oxide cells both constants were a median 2% above those of a method in VASP, whose static constant erred by about 25% against measured oxides. That one was 1.6 to 1.8 times too high for five of nine films with much La or Zr, and only 0.4 to 0.6 of the four highest measured constants, those of Nb₂O₅, SrTa₂O₆, LaLuO₃ and a bismuth borate.", "electronic_dielectric_constant": 4.23, "static_dielectric_constant": 18.0, "mean_born_charges_e": {"Al": 3.07, "Hf": 4.92, "O": -2.4}}, "run_times": ["r²SCAN+rVV10 relaxation, perturbation theory with a field and Allen–Feldman sums in our DFT code, 6 runs (97 to 102 atoms): 641 to 887 s each on 16 vCPUs (AMD EPYC)."]}